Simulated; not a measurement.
{"formula": "Pb4TiO6", "space_group": "Cc", "property": "relaxed structure and formation energy", "method": {"name": "r²SCAN", "program": "dft", "known_error": "On oxides and halides in our tests, it missed measured formation enthalpies by 0.07 eV per atom and volumes by 1% on average. Its competing phases and elements may have used any of our builds. Put on one zero, their energies agreed within 0.13 meV per atom in nine of ten, but about one magnetic run in fifty ended in another state."}, "notes": ["A learned potential took the relaxation's first steps, and DFT finished it. No distortion of lower symmetry was looked for, except any that an order of spins or orbitals brings, so the crystal may be unstable against one.", "The values with spin–orbit coupling rest on a further run, with no atom moved. All the others leave it out. In our tests on four compounds of Pb, formation energies lay 0.12 eV per atom below measured enthalpies on average without the coupling, and 0.03 below with it.", "The hull is built from a list of measured and predicted phases of these elements, in the same method. Most of those were relaxed by a learned potential and then loosely by DFT, which in a few left the potential's cell as it was.", "In our tests the cohesive energies of 22 transition metals missed by 0.4 eV per atom on average, and a compound carries its elements' errors in proportion.", "Without spin–orbit coupling, which lowers free atoms of Tl, Pb, Bi and Po, the cohesive energy is too high.", "A label such as Pb1 counts that element's sites, in the structure's order.", "The formation energy is relative to fcc Pb, ω-Ti (lower in r²SCAN than its usual form) and O₂ molecules.", "Our list of phases has no other structure of this formula, so none was compared.", "The gap in r²SCAN is typically 20 to 30% too narrow, by our tests.", "With spin–orbit coupling a gap in r²SCAN is usually too narrow, so it needn't be nearer the real one than the gap without."], "structure": {"cell": {"a": 10.352, "b": 6.682, "c": 12.624, "beta": 106.59}, "sites": [["Pb", "4a", 0, 0.1479, 0], ["Pb", "4a", 0.0874, 0.3213, 0.3083], ["Pb", "4a", 0.2332, 0.2401, 0.6434], ["Pb", "4a", 0.3548, 0.1633, 0.9696], ["Ti", "4a", 0.3621, 0.2651, 0.2277], ["O", "4a", 0.0042, 0.3694, 0.8143], ["O", "4a", 0.073, 0.2791, 0.4838], ["O", "4a", 0.2187, 0.1066, 0.1679], ["O", "4a", 0.3084, 0.4192, 0.329], ["O", "4a", 0.3952, 0.4001, 0.1093], ["O", "4a", 0.3936, 0.1208, 0.5697]], "relaxed_in": "r²SCAN", "before_relaxation": {"source": "a calculated one from the Alexandria database", "space_group": "Cc", "cell": {"a": 10.697, "b": 6.836, "c": 12.632, "beta": 107.38}, "sites": [["Pb", "4a", 0, 0.1481, 0], ["Pb", "4a", 0.0905, 0.3392, 0.3053], ["Pb", "4a", 0.239, 0.2299, 0.6416], ["Pb", "4a", 0.363, 0.1665, 0.969], ["Ti", "4a", 0.3605, 0.2689, 0.2289], ["O", "4a", 0.0014, 0.3594, 0.821], ["O", "4a", 0.0756, 0.2633, 0.4804], ["O", "4a", 0.2192, 0.1099, 0.1711], ["O", "4a", 0.3106, 0.4313, 0.3271], ["O", "4a", 0.3935, 0.3981, 0.1101], ["O", "4a", 0.4003, 0.1148, 0.5728]]}}, "values": {"formation_energy_eV_per_atom": -1.736, "energy_above_hull_meV_per_atom": 101, "cohesive_energy_eV_per_atom": 4.74, "band_gap_eV": 2.78, "gap_is_direct": false, "least_direct_gap_eV": 2.84, "density_g_per_cm3": 7.72, "volume_Å3_per_atom": 19.02, "magnetic_order": "none", "formation_energy_with_spin_orbit_eV_per_atom": -1.64, "band_gap_with_spin_orbit_eV": 2.52, "least_direct_gap_with_spin_orbit_eV": 2.57, "dimensions_of_bonding": 3, "is_polar": true, "nearest_neighbours_Å": {"Ti–O": 1.8, "Pb–O": 2.22}, "neighbours": {"Pb1": "6 O (1 at 2.22 and 5 at 2.52 to 2.97 Å)", "Pb2": "4 O (3 at 2.25 to 2.32 and 1 at 2.90 Å) [PbO₃ trigonal pyramid; 1 more O at 3.13 Å]", "Pb3 and Pb4": "3 O at 2.23 to 2.35 Å [distorted PbO₃ trigonal pyramid]", "Ti": "4 O (2 at 1.80, 1 at 1.85 and 1 at 1.86 Å) [TiO₄ tetrahedron, angles 102 to 117°]", "O1": "1 Ti at 1.80 Å and 2 Pb at 2.25 and 2.78 Å", "O2": "4 Pb (3 at 2.23 to 2.28 and 1 at 2.97 Å)", "O3": "1 Ti at 1.80 Å and 3 Pb (1 at 2.35, 1 at 2.64 and 1 at 2.90 Å)", "O4 and O5": "1 Ti at 1.85 to 1.86 Å and 2 Pb at 2.32 to 2.58 Å", "O6": "3 Pb (1 at 2.22, 1 at 2.25 and 1 at 2.27 Å)"}, "shortest_distances_of_other_pairs_Å": {"Pb–Ti": 3.3, "Pb–Pb": 3.54}, "lowest_mixture_of_other_formulas": [{"formula": "PbO", "space_group": "P4/nmm", "share_of_atoms": 0.545, "formation_energy_eV_per_atom": -1.248, "structure_is_from": "the Materials Project"}, {"formula": "PbTiO3", "space_group": "P4mm", "share_of_atoms": 0.455, "formation_energy_eV_per_atom": -2.544, "structure_is_from": "the Materials Project"}], "energy_above_that_mixture_meV_per_atom": 101}, "notes_on_the_results": {"notes": ["Through its 3 to 6 O, each Pb shares edges with 0 to 2 Pb and 0 to 1 Ti, and corners with 4 to 7 Pb (Pb–O–Pb 90 to 131°) and 1 to 2 Ti. Through its 4 O, Ti shares edges with 2 Pb, and corners with 5 Pb.", "No moments survive from a start with parallel spins.", "The band gap is indirect, from a point near k = (0, 0.37, 0) to a point near k = (0.67, 0.38, −0.54). The least direct gap lies at a point near k = (0.61, 0.45, −0.55). Here k is in the reciprocal axes of the conventional cell."]}, "run_times": {"relaxation_and_ground_state": ["The learned potential PET-MAD, first guess at the structure, which DFT may not use (22 atoms): 13 s on 4 vCPUs (Intel Xeon).", "r²SCAN single point, 3 runs (22 atoms): from 17 s (18 k-points) to 40 s (100 k-points) on 4 vCPUs, summing to 85 s.", "r²SCAN relaxation (22 atoms, 24 k-points, 7 steps): 20 s on 16 vCPUs (AMD EPYC).", "r²SCAN single point with band energies, 4 runs (22 atoms, 24 k-points): from 10 s (bands at 17 k-points) to 18 s (bands at 66 k-points) on 16 vCPUs (AMD EPYC), summing to 55 s.", "r²SCAN+SOC single point with band energies, 2 runs (22 atoms, 18 k-points): 32 s (with a search for the band edges over many further k-points) and 65 s (bands at 15 k-points) on 16 vCPUs.", "Together these used 52 vCPU-minutes."]}}